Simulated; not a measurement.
{"formula": "C11H11CaNO7", "space_group": "P-1", "property": "band gap under pressure", "method": {"name": "r²SCAN+rVV10, from cells of slightly less and more volume with the shape and atoms relaxed, at 0 K", "program": "dft", "known_error": "In our tests of r²SCAN on nine mostly stiff crystals without moments, the gap's dE/d ln V was on average 1.0 eV from the measured one and its dE/dP 7 meV per GPa, though a soft crystal's error per GPa can be many times that."}, "notes": ["The remaining notes are on the crystal's structure and ground state.", "The gap in r²SCAN+rVV10 is typically 20 to 30% too narrow, by our tests."], "caution": "The crystal's structure or ground state is in some doubt; see the notes after the results.", "values": {"gap_slope_with_pressure_meV_per_GPa": -95.6, "gap_slope_with_log_volume_eV": 1.56, "least_direct_gap_slope_with_log_volume_eV": 1.64, "hydrostatic_bulk_modulus_GPa": 16.3}, "structure": {"cell": {"a": 8.203, "b": 8.704, "c": 9.657, "alpha": 65.47, "beta": 78.49, "gamma": 74.1}, "sites": [["Ca", "2i", 0.1707, 0.1378, 0.4666], ["C", "2i", 0.0413, 0.7126, 0.8484], ["C", "2i", 0.1754, 0.7391, 0.4435], ["C", "2i", 0.2628, 0.6198, 0.0159], ["C", "2i", 0.2526, 0.4487, 0.8692], ["C", "2i", 0.3316, 0.0206, 0.9735], ["C", "2i", 0.344, 0.618, 0.469], ["C", "2i", 0.366, 0.0299, 0.1045], ["C", "2i", 0.371, 0.4558, 0.4581], ["C", "2i", 0.4394, 0.9629, 0.7322], ["C", "2i", 0.4737, 0.6599, 0.5112], ["C", "2i", 0.4684, 0.9875, 0.8683], ["O", "2i", 0.0388, 0.2984, 0.2427], ["O", "2i", 0.0575, 0.6909, 0.4137], ["O", "2i", 0.1466, 0.8822, 0.4573], ["O", "2i", 0.1676, 0.0463, 0.9507], ["O", "2i", 0.2467, 0.4112, 0.4182], ["O", "2i", 0.2855, 0.0049, 0.6992], ["O", "2i", 0.4366, 0.0994, 0.3411], ["N", "2i", 0.1788, 0.5988, 0.908], ["H", "2i", -0.0004, 0.1812, 0.1106], ["H", "2i", 0.1453, 0.5113, 0.4095], ["H", "2i", 0.172, 0.0432, 0.8484], ["H", "2i", 0.1878, 0.7286, 0.045], ["H", "2i", 0.1686, 0.4372, 0.8016], ["H", "2i", 0.2749, 0.5022, 0.1196], ["H", "2i", 0.2619, 0.0553, 0.1859], ["H", "2i", 0.2696, 0.3342, 0.9745], ["H", "2i", 0.3897, 0.644, -0.0346], ["H", "2i", 0.3772, 0.46, 0.804], ["H", "2i", 0.4527, 0.7821, 0.5238]], "relaxed_in": "r²SCAN+rVV10", "starting_structure": "a measured one from the Crystallography Open Database"}, "ground_state": {"method": "r²SCAN+rVV10", "program": "dft", "energy_above_hull_meV_per_atom": 165, "band_gap_eV": 2.26, "magnetic_order": "none"}, "notes_on_the_results": {"notes": ["With 2% less and more volume (steps of 0.02 in ln V), and the shape and atoms relaxed, the pressure changes by +0.36 and −0.29 GPa, which is a bulk modulus of 16.3 GPa. Each 1% of volume changes a by 0.29%, b by 0.08% and c by 0.31%, and the angles too.", "The r²SCAN+rVV10 gap changes by −31 meV when squeezed and by +31 meV when stretched, so dE/d ln V is 1.56 eV and dE/dP is −95.6 meV per GPa.", "The least direct gap changes by −32 meV when squeezed and by +33 meV when stretched, so its dE/d ln V is 1.64 eV and its dE/dP is −100.8 meV per GPa.", "The remaining notes are on the crystal's structure and ground state.", "Its volume ends 8% smaller than in the measured structure from which it began."]}, "run_times": {"this_property": ["r²SCAN+rVV10 relaxation in a fixed cell, 11 runs (62 atoms, 80 k-points): from 62 s (6 steps) to 2.7 min (9 steps) on 16 vCPUs, summing to 19 min.", "r²SCAN+rVV10 single point with band energies, 3 runs (62 atoms, 18 k-points, bands at 65 k-points): 24 to 31 s each on 16 vCPUs, summing to 79 s.", "Together these used 5.4 vCPU-hours."]}}